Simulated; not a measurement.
{"formula": "C16H20Cu2MgN2O22", "space_group": "P-1", "property": "magnetic ground state among collinear orders", "method": {"name": "r²SCAN+rVV10", "program": "dft", "known_error": "On insulators without a U in our tests, it told rightly whether a magnet has a net moment or is an antiferromagnet in 124 of 135, missed measured ordered moments by 0.4 μB on average, and gave an order to 9 of 22 that really have none. Its competing phases and elements may have used any of our builds. Put on one zero, their energies agreed within 0.13 meV per atom in nine of ten, but about one magnetic run in fifty ended in another state."}, "notes": ["The moments are spins alone, and a site's is that within a sphere whose radius is about 0.4 of its atom's shortest bond.", "A label such as O2 counts that element's sites, in the structure's order.", "r²SCAN binds monovalent Cu in oxides too weakly against divalent Cu and the metal, by about 0.1 eV for each Cu atom in our test against measurement. So it makes Cu₂O unstable against CuO and Cu, though the real one is stable.", "Without a U, the gap in r²SCAN+rVV10 of a compound with moments on an open d shell can be several times too narrow."], "caution": "Some of these results are doubtful; see the notes after them.", "structure": {"cell": {"a": 4.988, "b": 9.679, "c": 12.526, "alpha": 75.08, "beta": 76.29, "gamma": 82.07}, "sites": [["N", "2i", 0.2947, 0.5621, 0.3037], ["H", "2i", 0.0021, 0.4719, 0.1902], ["H", "2i", 0.0736, 0.3575, 0.0241], ["H", "2i", 0.1605, 0.0182, 0.1892], ["H", "2i", 0.2252, 0.2347, 0.8815], ["H", "2i", 0.2223, 0.1495, 0.7904], ["H", "2i", 0.2641, 0.3737, 0.5046], ["H", "2i", 0.2536, 0.4683, 0.9296], ["H", "2i", 0.3248, 0.7644, 0.9532], ["H", "2i", 0.3686, 0.7869, 0.0665], ["H", "2i", 0.3513, 0.0992, 0.0803], ["Cu", "2i", 0.454, 0.0124, 0.3844], ["Mg", "1a", 0, 0, 0], ["C", "2i", -0.0065, 0.4039, 0.274], ["C", "2i", 0.0038, 0.8524, 0.3908], ["C", "2i", 0.0184, 0.7661, 0.5076], ["C", "2i", 0.1415, 0.3504, 0.4516], ["C", "2i", 0.14, 0.436, 0.3444], ["C", "2i", 0.1621, 0.7137, 0.6898], ["C", "2i", 0.1781, 0.7982, 0.5773], ["C", "2i", 0.3034, 0.7431, 0.7736], ["O", "2i", 0.1622, 0.0695, 0.1109], ["O", "2i", 0.1842, 0.9405, 0.3337], ["O", "2i", 0.1948, 0.1636, 0.6486], ["O", "2i", 0.2373, 0.1381, 0.8687], ["O", "2i", 0.2178, 0.3676, 0.9559], ["O", "2i", 0.2749, 0.6591, 0.87], ["O", "2i", 0.2618, 0.6434, 0.2135], ["O", "2i", 0.3248, 0.8386, 0.9947], ["O", "2i", 0.3329, 0.9067, 0.5387], ["O", "2i", 0.4472, 0.8497, 0.7512], ["O", "2i", 0.4478, 0.5827, 0.3608]], "relaxed_in": "r²SCAN+rVV10", "starting_structure": "a measured one from the Crystallography Open Database"}, "values": {"magnetic_order": "antiferromagnetic", "kind_of_order_is_decided_in_this_method": true, "net_moment_μB_per_formula_unit": 0.0, "site_moments_μB": {"Cu": [0.66, -0.66], "O2": [0.05, -0.05], "O10": [0.05, -0.05]}, "list_of_orders": [{"order": "spins opposed in all of the Cu–Cu pairs at 2.95 Å, all at 4.76 Å, all at 9.58 Å and none at 9.61 Å", "energy_meV_per_magnetic_atom": -42}, {"order": "spins opposed in all of the Cu–Cu pairs at 2.95 Å, all at 4.76 Å, none at 9.58 Å and all at 9.61 Å", "energy_meV_per_magnetic_atom": -42}, {"order": "the ground state's order (spins opposed in all of the Cu–Cu pairs at 2.95 Å, all at 4.76 Å, all at 9.58 Å and all at 9.61 Å)", "energy_meV_per_magnetic_atom": -42}, {"order": "spins opposed in all of the Cu–Cu pairs at 2.95 Å, all at 4.76 Å, none at 9.58 Å and none at 9.61 Å", "energy_meV_per_magnetic_atom": -42}, {"order": "parallel spins", "energy_meV_per_magnetic_atom": 0}]}, "ground_state": {"method": "r²SCAN+rVV10", "program": "dft", "energy_above_hull_meV_per_atom": 209}, "notes_on_the_results": {"notes": ["By their coarse meshes of k-points, the list's energies can be several meV off.", "Its volume ends 6% smaller than in the measured structure from which it began. The calculation leaves out thermal and zero-point expansion.", "Spins are opposed in all of the Cu–Cu pairs at 2.98 Å. The spins form alternating (001) layers, 2.7 to 9.1 Å apart.", "This is the lowest state found from 17 collinear starts. The list's distances and energies, per Cu, are from rougher runs with fewer k-points, on the structure relaxed from parallel spins. With the two compared states relaxed and with the full k-points, this state lies 45 meV per Cu below parallel spins. The list leaves out further states, from −42 up."]}}